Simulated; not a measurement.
{"formula": "Se", "space_group": "C222_1", "property": "Seebeck coefficient against doping and temperature", "of": {"carriers": "holes"}, "method": {"name": "Boltzmann equation at a constant relaxation time, on HSE06's bands with spin–orbit coupling, as our own script fitted them to its levels and r²SCAN's", "program": "The DFT code and BoltzTraP2 26.3.1", "known_error": "In our only tests with gaps over 1 eV in r²SCAN, on three oxides and TiCoSb, whose gaps reach 2.2 eV, it fell short of all 14 measured coefficients, typically by a third."}, "notes": ["Each mass is that of one parabolic band with as many holes and the same conductivity or Seebeck coefficient.", "The values without an axis are for grains of all orientations side by side.", "While one sign of carrier conducts, the coefficient depends on how the relaxation time changes with energy, and not on its length. The second set of values has scattering in proportion to the density of states, which in doped crystals missed measurements by more, nearly always falling short, and sometimes had the wrong sign.", "Doping only moves the Fermi level in the static crystal's bands, which is crude at 10²¹ per cm³. Phonon drag and polarons are left out, and whether the crystal can be so doped or so heated isn't calculated.", "The remaining notes are on the crystal's structure and ground state.", "The gap in r²SCAN+rVV10 is typically 20 to 30% too narrow, by our tests."], "caution": "The crystal's structure or ground state is in some doubt; see the notes after the results.", "values": {"net_doping_per_cm3": [1e+18, 1e+19, 1e+20, 1e+21], "seebeck_coefficient_microvolt_per_K": {"300 K": [534, 342, 190, 95], "600 K": [704, 507, 319, 160], "900 K": [778, 579, 384, 201]}, "seebeck_coefficient_with_scattering_by_density_of_states_microvolt_per_K": {"300 K": [434, 239, 76, 27], "600 K": [563, 366, 181, 62], "900 K": [652, 454, 262, 109]}, "seebeck_coefficient_by_axis_microvolt_per_K": {"a": {"300 K": [548, 355, 203, 97], "600 K": [711, 514, 323, 153], "900 K": [768, 570, 374, 184]}, "b": {"300 K": [527, 334, 184, 86], "600 K": [693, 496, 308, 154], "900 K": [774, 576, 381, 202]}, "c": {"300 K": [527, 334, 180, 101], "600 K": [706, 509, 323, 174], "900 K": [791, 593, 398, 219]}}, "conductivity_over_relaxation_time_1e18_per_ohm_m_s": {"300 K": [0.029, 0.29, 2.7, 24], "600 K": [0.025, 0.25, 2.4, 22], "900 K": [0.021, 0.21, 2.0, 19]}, "conductivity_over_relaxation_time_by_axis_1e18_per_ohm_m_s": {"a": {"300 K": [0.031, 0.31, 3.1, 31], "600 K": [0.029, 0.29, 2.9, 27], "900 K": [0.024, 0.24, 2.4, 22]}, "b": {"300 K": [0.028, 0.27, 2.5, 20], "600 K": [0.022, 0.21, 2.1, 18], "900 K": [0.017, 0.17, 1.7, 15]}, "c": {"300 K": [0.029, 0.29, 2.6, 21], "600 K": [0.023, 0.23, 2.3, 20], "900 K": [0.02, 0.2, 2.0, 19]}}, "undoped_seebeck_coefficient_microvolt_per_K": {"900 K": -169}, "undoped_seebeck_coefficient_with_scattering_by_density_of_states_microvolt_per_K": {"900 K": -190}, "undoped_seebeck_coefficient_by_axis_microvolt_per_K": {"a": {"900 K": -94}, "b": {"900 K": 89}, "c": {"900 K": -387}}, "undoped_conductivity_over_relaxation_time_1e18_per_ohm_m_s": {"900 K": 5.7e-05}, "undoped_conductivity_over_relaxation_time_by_axis_1e18_per_ohm_m_s": {"a": {"900 K": 6.4e-05}, "b": {"900 K": 4e-05}, "c": {"900 K": 6.9e-05}}, "undoped_carriers_of_each_sign_per_cm3": {"900 K": 1200000000000000.0}, "fermi_level_below_the_valence_band_top_eV": {"300 K": [-0.09, -0.02, 0.05, 0.17], "600 K": [-0.26, -0.14, -0.01, 0.14], "900 K": [-0.47, -0.29, -0.11, 0.1]}, "conductivity_mass_in_electron_masses": {"300 K": [0.96, 0.97, 1.0, 1.2], "600 K": [1.1, 1.1, 1.2, 1.3], "900 K": [1.4, 1.4, 1.4, 1.5]}, "seebeck_mass_in_electron_masses": {"300 K": [1.4, 1.4, 1.9, 3.4], "600 K": [2.6, 2.6, 2.7, 3.3], "900 K": [3.0, 3.0, 3.1, 3.2]}, "highest_power_factor_over_relaxation_time_1e10_W_per_m_K2_s": {"300 K": 22, "600 K": 55, "900 K": 75}, "doping_at_that_power_factor_per_cm3": {"300 K": 1e+21, "600 K": 1e+21, "900 K": 1e+21}, "seebeck_coefficient_at_that_power_factor_microvolt_per_K": {"300 K": 95, "600 K": 160, "900 K": 201}, "with_a_coefficient_of_at_least_100_microvolt_per_K": {"highest_power_factor_over_relaxation_time_1e10_W_per_m_K2_s": {"300 K": 22}, "doping_at_that_power_factor_per_cm3": {"300 K": 9e+20}, "seebeck_coefficient_at_that_power_factor_microvolt_per_K": {"300 K": 101}}, "gap_of_these_bands_eV": 1.98}, "structure": {"cell": {"a": 5.476, "b": 8.502, "c": 5.019}, "sites": [["Se", "8c", 0.1933, 0.1049, 0.1689]], "relaxed_in": "r²SCAN+rVV10", "starting_structure": "a calculated one from the Alexandria database"}, "ground_state": {"method": "r²SCAN+rVV10", "program": "dft", "energy_above_hull_meV_per_atom": 39, "magnetic_order": "none"}, "notes_on_the_results": {"notes": ["The bands are r²SCAN's, corrected by a fit to HSE06's own levels at 74 k-points. Near the edges the fit misses a point that is left out of it by about 8 meV, on average.", "The bands have a gap of 1.98 eV, against a gap of 1.42 eV in r²SCAN with spin–orbit coupling.", "Within 0.3 eV of their top, the valence bands have maxima at the zone-boundary point k = (0, 1, 0.5) (one valley), at a point near k = (0.46, 0.01, 0.11) (2 valleys, in one spin–orbit branch, 0.11 eV lower), at a point near k = (0.45, 0, 0) (2 valleys, in one spin–orbit branch, 0.13 eV lower), at a point near k = (0, 1, 0.44) (2 valleys, in one spin–orbit branch, 0.13 eV lower) and further off at other points. Here k is in the reciprocal axes of the conventional cell. Valleys with a barrier of under 15 meV between them count as one. Where the coupling parts the spins, a valley that is named for a point may lie beside it. Where two bands cross, the interpolation can make the crossing look like a valley.", "The sums count the calculated bands' states within 1.2 eV of the band edges, with BoltzTraP2's limit on the Fermi function's argument (fd._FD_XMAX) set to 60. For the second set, our script finds the mean squared velocity at each energy in bins of 0.005 meV, on up to eight randomly shifted k-meshes.", "BoltzTraP2 interpolated the bands from 698 k-points that symmetry leaves distinct, and misses further points near the edges by about 3 meV. As a check, the sums were repeated with those further points in the interpolation, with other random shifts. That changes the given tables of Seebeck coefficients and conductivities by 8% or less, with a coefficient's size taken as at least 86 μV/K and at most 500.", "The undoped values hang on the gap, and the coefficient above all on the assumption that electrons and holes have the same relaxation time. At 900 K they hold only for a perfect crystal, since a real one's defects can outnumber so few carriers. At 300 and 600 K so few carriers cross the gap that they aren't given.", "The highest power factor is sought among the dopings of 10¹⁷ to 10²¹ per cm³ that give the coefficient the carriers' own sign, and leave the Fermi level within 0.5 eV of the gap. At 300, 600 and 900 K it is still rising at one of those limits. At 300 K its coefficient is under 100 μV/K in size, so the carriers' own conduction of heat would leave a poor thermoelectric.", "The remaining notes are on the crystal's structure and ground state.", "The crystal's relaxation began in space group P1 with 4 atoms in the primitive cell, and ended within 0.03 Å of the higher symmetry of space group C222_1.", "Another structure of this formula, a measured one (COD 9008579) in space group P3_221, lies 39 meV per atom below the crystal."]}, "run_times": {"this_property": ["r²SCAN single point, 2 runs (4 atoms): 7 s (90 k-points) and 10 s (336 k-points) on 4 vCPUs (AMD EPYC).", "r²SCAN single point with band energies, 3 runs (4 atoms, 90 k-points): from 7 s (bands at 108 k-points) to 15 s (bands at 259 k-points) on 4 vCPUs (AMD EPYC), summing to 31 s.", "r²SCAN+SOC single point with band energies, 8 runs (4 atoms, 90 k-points): from 5 s (bands at 17 k-points) to 38 s (bands at 133 k-points) on 16 vCPUs, summing to 2.8 min.", "Gaussian-process model of a hybrid's correction to the bands, 3 runs: 3 to 5 s each on 4 vCPUs (AMD EPYC), summing to 12 s.", "HSE06+SOC single point with band energies, 2 runs (4 atoms, 48 k-points, light settings): 38 s (bands at 28 k-points) and 2.0 min (bands at 20 k-points) on 16 vCPUs.", "BoltzTraP2, band interpolation and Boltzmann transport, 2 runs (4 atoms, 10 bands): 28 s (698 irreducible k-points) and 38 s (738 irreducible k-points) on 4 vCPUs (Intel Xeon).", "BoltzTraP2, band interpolation and search for valleys (4 atoms, 10 bands, 698 irreducible k-points): 13 s on 4 vCPUs (AMD EPYC).", "Together these used 97 vCPU-minutes."]}}